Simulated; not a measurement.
{"material": "amorphous SiO₂/largely crystalline HfO₂ with an oxide layer of 75% Ca and 25% Mg", "family": "dipole layers between amorphous silica and largely crystalline hafnia", "design": {"dopant": "Ca", "codopant": "Mg", "share": 25}, "added_cations_1e14_per_cm2": {"Ca": 5.44, "Mg": 1.81}, "method": "Learned potentials made this structure. NEP89 quenched the two films, and PET-MAD relaxed them, and then, with every mass set to 25 u, melted the middle of the stack at 5000 K, held it at 3200 K for 4.5 ps, cooled it to 1400 K in 9 ps and then to 100 K, and relaxed it. r²SCAN at 500 eV (PAW, Γ point, dipole correction) then relaxed it for up to 12 steps, towards 0.12 eV/Å. Atoms tagged 0 stayed where the potentials put them, and those tagged 2 moved as one body. The undoped stacks' and crystalline oxides' values were calculated beforehand in the DFT code, with the same PAW files. A threshold shift is the vacuum step of a blank, which is the same stack with a layer of HfO₂, less this stack's.", "check_against_measurements": "This method missed its check: for six elements, differences between mean shifts were 0.32 V off, where 0.25 was allowed and predicting no change gives 0.44. That supports a large change's direction, and not its size. The other quantities are unchecked. No measured shift was compared for Ca.", "limits": "There is no silicon channel, gate metal or fixed charge, and the layer was put at the interface by hand. The potentials have no explicit long-range electrostatics. PET-MAD's energies favour large dipoles more than r²SCAN's do, so it probably exaggerates differences between layers. The slab's free faces can set its gap. The melt's height is fixed by an assumed volume for each oxide, which the added thickness mostly repeats.", "note": "This is one small glass. Its step scatters from glass to glass by 0.6 to 1.2 V, depending on the layer, so only the mean of many is a prediction. A state's shares are as the DFT code divides it among the atoms, and another division would give other shares.", "zero_of_the_shifts": "The blank only adds HfO₂ to HfO₂, which should shift nothing, yet its vacuum step lies 0.26 ± 0.05 V from that of the stack with no layer, for an unknown cause. So the zero of these shifts is unsure by about that much, and those from the blank were mostly more negative than the measured ones.", "threshold_shift_of_all_cells_V": {"mean": -0.756, "standard_error": 0.079, "cells": 127, "mean_from_the_stack_with_no_layer": -0.495}, "r2SCAN": {"vacuum_step_hafnia_less_silica_eV": 0.776, "slab_gap_eV": 2.229, "highest_filled_state_shares": {"Si": 0.0, "O": 0.95, "Hf": 0.05, "Ca": 0.0, "Mg": 0.0}, "lowest_empty_state_shares": {"Si": 0.51, "O": 0.48, "Hf": 0.0, "Ca": 0.0, "Mg": 0.01}, "threshold_shift_V": -2.169, "largest_force_left_eV_per_angstrom": 0.092, "dopants": {"Ca": {"effective_coordination_number": 5.16, "oxygen_bond_angstrom": 2.381, "share_of_its_oxygens_on_Si": 0.38, "share_of_its_oxygens_on_Hf": 0.71}, "Mg": {"effective_coordination_number": 4.83, "oxygen_bond_angstrom": 1.986, "share_of_its_oxygens_on_Si": 0.4, "share_of_its_oxygens_on_Hf": 0.6}}, "Si_O_Si_bridges": 43, "oxygens_on_one_Si": 9, "O_O_bonds": 0}, "structure_from_the_learned_potentials": {"cell_angstrom": [10.5, 10.5, 28.0], "elements": "Si O O O O O O O O O Si Si O Si O O O O O Si O O Si Si Si O O Si O O O O O Si Si Si Si O O O Si O Si O O Si O Si O O O O O O O Si Si O O Si O Si Si O O Si O O O O O Si Hf Hf O Hf Hf O O O Hf O Hf O O O O O O O O O O O Hf Hf O O O O O O O O O O O Hf O O O Hf O Hf Hf O Hf O O Hf O Hf Hf O O Hf O O Hf O O Hf Hf O Hf O O O Hf O Hf O O Hf Ca Ca Ca Mg O O O O O Ca Ca O Ca O O Mg", "tags": "0100100000001111101000011001101000111101010101101010101100100110000111101112121222122222222111221122211212211212121112121222111221112121111212211111111111111111", "positions_angstrom": [[1.001, 0.464, 5.998], [0.912, 9.358, 9.755], [0.733, 9.462, 5.372], [10.414, 1.648, 5.657], [9.371, 6.328, 12.046], [9.079, 9.995, 8.336], [3.467, 5.588, 7.211], [7.79, 6.24, 5.01], [2.524, 7.428, 5.385], [0.857, 7.606, 7.323], [3.625, 1.691, 6.462], [9.263, 5.832, 5.593], [8.293, 1.188, 13.794], [4.407, 9.787, 11.407], [9.034, 9.031, 14.163], [7.324, 1.668, 11.403], [8.026, 3.739, 13.124], [1.061, 4.887, 7.56], [0.724, 0.071, 12.003], [0.24, 6.236, 7.953], [2.949, 3.075, 6.949], [9.174, 3.035, 7.69], [0.988, 7.881, 5.721], [8.291, 2.245, 12.612], [2.216, 4.069, 10.975], [4.939, 6.402, 5.062], [7.831, 2.153, 5.632], [0.452, 1.518, 11.296], [0.904, 4.985, 11.216], [4.55, 7.909, 7.143], [5.174, 1.979, 9.834], [6.599, 3.22, 7.69], [0.977, 0.293, 7.604], [2.572, 4.368, 7.823], [8.63, 10.416, 14.803], [0.068, 10.426, 8.87], [0.141, 6.423, 11.116], [7.436, 8.834, 10.161], [10.41, 6.859, 5.001], [5.445, 8.644, 11.826], [3.802, 6.824, 6.178], [9.854, 2.332, 12.109], [9.294, 2.764, 6.066], [7.985, 4.054, 10.019], [5.089, 1.95, 5.794], [6.355, 7.708, 10.821], [2.74, 4.144, 9.421], [7.906, 3.385, 8.667], [1.811, 2.448, 11.257], [3.947, 0.714, 7.696], [4.822, 0.739, 12.067], [9.305, 6.053, 7.217], [10.393, 1.254, 9.794], [6.349, 5.993, 7.172], [3.179, 4.472, 12.159], [5.729, 2.0, 11.386], [7.565, 9.588, 8.666], [6.233, 4.165, 5.236], [1.015, 7.69, 11.706], [6.339, 5.727, 5.566], [6.504, 0.295, 8.44], [4.995, 0.647, 8.908], [1.368, 9.222, 11.318], [2.498, 0.951, 5.551], [7.126, 8.416, 7.647], [6.422, 2.822, 6.103], [9.533, 4.225, 5.341], [7.169, 10.242, 15.559], [5.618, 7.172, 9.454], [5.422, 3.282, 12.239], [4.45, 9.933, 9.802], [5.906, 7.376, 7.878], [3.493, 5.698, 17.828], [9.054, 3.085, 18.786], [5.577, 1.257, 18.1], [8.817, 7.091, 22.571], [5.342, 8.034, 18.873], [1.813, 8.346, 20.986], [5.057, 6.759, 17.164], [1.816, 0.371, 21.181], [3.566, 9.758, 21.47], [5.316, 8.346, 20.988], [5.385, 5.23, 13.508], [0.069, 5.942, 22.994], [3.566, 3.135, 22.941], [8.816, 5.619, 21.184], [0.066, 8.381, 22.943], [5.314, 3.095, 20.985], [7.062, 3.134, 22.94], [7.065, 8.384, 22.946], [3.567, 0.695, 22.995], [1.942, 6.9, 17.226], [3.598, 4.345, 19.41], [9.184, 4.004, 17.023], [3.566, 4.506, 21.47], [0.066, 9.756, 21.472], [1.805, 3.08, 14.696], [0.122, 7.034, 18.943], [0.067, 3.133, 22.939], [7.065, 0.694, 22.999], [1.816, 3.096, 20.985], [6.97, 9.439, 19.322], [0.064, 4.408, 19.286], [3.567, 5.944, 22.997], [3.584, 9.605, 19.314], [8.815, 8.346, 20.988], [5.318, 0.37, 21.18], [10.358, 0.225, 17.648], [3.527, 7.075, 19.274], [5.315, 5.62, 21.181], [4.843, 4.083, 17.189], [7.066, 9.756, 21.474], [3.222, 2.083, 18.158], [1.818, 7.091, 22.568], [5.168, 3.035, 18.868], [8.821, 9.32, 17.451], [7.055, 10.474, 17.549], [8.815, 0.37, 21.185], [6.588, 6.385, 11.725], [5.317, 1.841, 22.568], [8.922, 6.692, 17.062], [8.816, 1.842, 22.57], [5.316, 7.091, 22.57], [7.064, 5.945, 22.994], [5.225, 9.323, 17.213], [3.683, 0.228, 17.527], [9.808, 0.675, 15.716], [0.067, 0.694, 22.995], [1.817, 1.843, 22.568], [0.085, 9.55, 19.363], [8.412, 1.307, 18.117], [1.782, 8.271, 18.842], [7.065, 4.507, 21.47], [0.312, 1.952, 18.45], [0.067, 4.507, 21.469], [7.014, 6.897, 18.943], [7.048, 3.874, 19.106], [6.74, 6.028, 14.732], [8.781, 7.886, 18.825], [1.819, 5.621, 21.178], [0.134, 5.63, 17.29], [3.562, 8.385, 22.94], [8.815, 3.096, 20.986], [3.24, 3.014, 16.119], [7.006, 5.387, 17.099], [3.403, 2.343, 13.223], [8.994, 6.874, 14.49], [8.008, 5.058, 11.686], [3.676, 1.111, 15.693], [0.199, 5.519, 15.231], [1.777, 9.858, 17.398], [10.444, 6.544, 9.5], [2.003, 4.312, 17.198], [2.179, 5.429, 14.076], [10.072, 3.142, 15.056], [4.287, 3.98, 14.652], [5.497, 7.961, 15.244], [2.91, 9.382, 11.78], [4.16, 6.644, 13.926], [1.756, 3.185, 18.985]]}, "structure_after_r2SCAN": {"cell_angstrom": [10.5, 10.5, 28.0], "elements": "Si O O O O O O O O O Si Si O Si O O O O O Si O O Si Si Si O O Si O O O O O Si Si Si Si O O O Si O Si O O Si O Si O O O O O O O Si Si O O Si O Si Si O O Si O O O O O Si Hf Hf O Hf Hf O O O Hf O Hf O O O O O O O O O O O Hf Hf O O O O O O O O O O O Hf O O O Hf O Hf Hf O Hf O O Hf O Hf Hf O O Hf O O Hf O O Hf Hf O Hf O O O Hf O Hf O O Hf Ca Ca Ca Mg O O O O O Ca Ca O Ca O O Mg", "tags": "0100100000001111101000011001101000111101010101101010101100100110000111101112121222122222222111221122211212211212121112121222111221112121111212211111111111111111", "positions_angstrom": [[1.001, 0.464, 5.998], [0.9, 9.386, 9.759], [0.733, 9.462, 5.372], [10.414, 1.648, 5.657], [9.348, 6.334, 12.004], [9.079, 9.995, 8.336], [3.467, 5.588, 7.211], [7.79, 6.24, 5.01], [2.524, 7.428, 5.385], [0.857, 7.606, 7.323], [3.625, 1.691, 6.462], [9.263, 5.832, 5.593], [8.275, 1.145, 13.618], [4.391, 9.777, 11.39], [9.001, 9.007, 13.976], [7.328, 1.713, 11.259], [7.986, 3.729, 13.071], [1.061, 4.887, 7.56], [0.688, 0.139, 11.981], [0.24, 6.236, 7.953], [2.949, 3.075, 6.949], [9.174, 3.035, 7.69], [0.988, 7.881, 5.721], [8.274, 2.266, 12.51], [2.244, 4.101, 10.967], [4.939, 6.402, 5.062], [7.831, 2.153, 5.632], [0.44, 1.578, 11.254], [0.962, 5.049, 11.243], [4.55, 7.909, 7.143], [5.118, 1.971, 9.808], [6.599, 3.22, 7.69], [0.977, 0.293, 7.604], [2.572, 4.368, 7.823], [8.587, 10.376, 14.64], [0.062, 10.442, 8.868], [0.14, 6.451, 11.119], [7.408, 8.84, 10.157], [10.41, 6.859, 5.001], [5.387, 8.602, 11.81], [3.802, 6.824, 6.178], [9.831, 2.423, 12.007], [9.294, 2.764, 6.066], [8.004, 4.14, 9.971], [5.089, 1.95, 5.794], [6.332, 7.703, 10.808], [2.755, 4.166, 9.41], [7.906, 3.385, 8.667], [1.806, 2.487, 11.214], [3.947, 0.714, 7.696], [4.87, 0.708, 12.032], [9.305, 6.053, 7.217], [10.396, 1.293, 9.748], [6.349, 5.993, 7.172], [3.242, 4.473, 12.121], [5.723, 1.989, 11.339], [7.565, 9.588, 8.666], [6.233, 4.165, 5.236], [0.979, 7.744, 11.706], [6.339, 5.727, 5.566], [6.504, 0.295, 8.44], [4.987, 0.629, 8.906], [1.328, 9.272, 11.332], [2.498, 0.951, 5.551], [7.126, 8.416, 7.647], [6.422, 2.822, 6.103], [9.533, 4.225, 5.341], [7.115, 10.24, 15.375], [5.596, 7.175, 9.439], [5.413, 3.251, 12.204], [4.44, 9.907, 9.783], [5.906, 7.376, 7.878], [3.367, 5.666, 17.7], [8.921, 3.027, 18.639], [5.454, 1.212, 17.925], [8.681, 7.05, 22.41], [5.217, 8.003, 18.724], [1.677, 8.305, 20.825], [4.928, 6.716, 17.034], [1.68, 0.33, 21.02], [3.43, 9.717, 21.309], [5.18, 8.305, 20.827], [5.247, 5.182, 13.417], [-0.067, 5.901, 22.833], [3.43, 3.094, 22.78], [8.68, 5.578, 21.023], [-0.07, 8.34, 22.782], [5.178, 3.054, 20.824], [6.926, 3.093, 22.779], [6.929, 8.343, 22.785], [3.431, 0.654, 22.834], [1.813, 6.859, 17.086], [3.455, 4.288, 19.249], [9.032, 3.973, 16.894], [3.43, 4.465, 21.309], [-0.07, 9.715, 21.311], [1.722, 3.041, 14.547], [-0.008, 7.0, 18.805], [-0.069, 3.092, 22.778], [6.929, 0.653, 22.838], [1.68, 3.055, 20.824], [6.851, 9.404, 19.145], [-0.064, 4.369, 19.114], [3.431, 5.903, 22.836], [3.469, 9.565, 19.138], [8.679, 8.305, 20.827], [5.182, 0.329, 21.019], [10.246, 0.179, 17.495], [3.398, 7.036, 19.136], [5.179, 5.579, 21.02], [4.724, 4.042, 17.066], [6.93, 9.716, 21.313], [3.092, 2.028, 17.991], [1.682, 7.05, 22.407], [5.044, 2.976, 18.728], [8.704, 9.277, 17.273], [6.942, 10.438, 17.367], [8.679, 0.329, 21.024], [6.562, 6.374, 11.682], [5.181, 1.8, 22.407], [8.797, 6.659, 16.916], [8.68, 1.801, 22.409], [5.18, 7.05, 22.409], [6.928, 5.904, 22.833], [5.117, 9.284, 17.029], [3.574, 0.175, 17.357], [9.755, 0.634, 15.552], [-0.069, 0.653, 22.834], [1.681, 1.802, 22.407], [-0.054, 9.508, 19.197], [8.298, 1.267, 17.933], [1.657, 8.235, 18.688], [6.929, 4.466, 21.309], [0.196, 1.919, 18.273], [-0.069, 4.466, 21.308], [6.891, 6.864, 18.803], [6.916, 3.815, 18.946], [6.609, 5.998, 14.614], [8.652, 7.869, 18.679], [1.683, 5.58, 21.017], [-0.006, 5.589, 17.194], [3.426, 8.344, 22.779], [8.679, 3.054, 20.825], [3.128, 2.972, 16.018], [6.882, 5.34, 16.989], [3.377, 2.261, 13.191], [8.89, 6.864, 14.458], [7.983, 5.072, 11.68], [3.562, 1.075, 15.515], [0.074, 5.464, 15.124], [1.66, 9.816, 17.241], [10.467, 6.551, 9.496], [1.869, 4.277, 17.033], [2.068, 5.368, 14.061], [9.992, 3.116, 14.98], [4.202, 3.927, 14.568], [5.345, 7.908, 15.118], [2.877, 9.456, 11.774], [4.026, 6.601, 13.836], [1.631, 3.143, 18.834]]}, "run_times": ["melt and quench of 2 cells with the learned potential PET-MAD, 64 runs (160 atoms): 1,933 to 5,438 s each on 4 vCPUs (AMD EPYC, Intel Xeon).", "r²SCAN relaxation, 127 runs (160 atoms): 93 to 488 s each on 16 vCPUs (AMD EPYC, Intel Xeon).", "HSE06 single point, 4 runs (160 atoms): 426 to 916 s each on 16 vCPUs (AMD EPYC, Intel Xeon)."]}